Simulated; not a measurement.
{"title": "On α-PdCl₂(110), one Pd atom takes 2 Me₂amd in exchange for the surface's halide", "sort": "ligand exchange", "process": "A model of a step in thermal atomic layer etching. Materials and reagents are varied systematically, so this pair needn't be a known or workable etch.", "surface": "α-PdCl₂(110). The reacting atom is one of the top Pd atoms, chosen for its low coordination. It starts with 4 Cl as neighbours, of which no Cl is terminal.", "notation": "Each energy is that of its equation's right side less the left, so it's negative where energy is released. What isn't in square brackets is a gas. Me₂amd is N,N'-dimethylacetamidinate.", "series": [{"series": "On chlorides, heavier halides and chlorinated surfaces, a metal atom takes 2 Me₂amd in exchange for the surface's halide", "what_changes": "the surface", "here": "α-PdCl₂(110)"}, {"series": "On α-PdCl₂(110), one Pd atom takes 2 of an anionic ligand in exchange for the surface's halide", "what_changes": "the ligand", "here": "Me₂amd"}, {"series": "On α-PdCl₂(110), one Pd atom takes one Me₂amd after another", "what_changes": "their number", "here": 2}, {"series": "On chlorides, heavier halides and chlorinated surfaces, a metal atom takes as many Me₂amd as its valence", "what_changes": "the surface", "here": "α-PdCl₂(110)"}], "method": {"slab": "The slab was cut from the crystal, at r²SCAN+rVV10's lattice, as a stoichiometric and nonpolar one whose ending the learned potential PET-MAD chose. Both its sides were relaxed in r²SCAN+rVV10 before its lowest atoms were held. For this record DFT relaxed all but the 20 held atoms of the slab's 72 (Pd₂₄Cl₄₈), in a periodic cell of 13.30 by 13.30 Å at 61° (1.55 nm²) that is 30 Å high.", "dft": "Plane-wave PAW DFT in our DFT code, with a cutoff of 570 eV (around which the plane waves fade out), a 2×2 mesh of k-points shifted from Γ by 0.5 and 0.5 of a step, Gaussian smearing of 0.02 eV and a dipole correction. Each gas is one molecule in a box, at the same cutoff. Structures were converged on r²SCAN+rVV10's own forces, to 0.03 eV/Å unless a doubt says otherwise, by our optimiser, in which a learned potential only chooses the next point. Each energy is then a single point with a search for lower electronic states, magnetic ones included. The values in HSE06-D3(BJ), rev-vdW-DF2 and RPBE are such single points on r²SCAN+rVV10's structures, and not those methods' own minima or saddles. RPBE has no dispersion term, so can put a state that dispersion binds, as it does a large adsorbed molecule, far too high.", "search": "Each changed surface was searched with the potential PET-MAD-S 1.6, learned from r²SCAN without spin, with D3(BJ) added, in 144 to 624 relaxations from random starts, short hot dynamics, ligands placed anew and hops of anions. Only forms in which every ligand is whole and bonded to the reacting atom, and no other metal atom has moved by over 1.6 Å, were counted. Those counts include a deeper search, from new starts and with more moves of anions, for the surface with 2 Me₂amd on its Pd atom and 2 Cl fewer and the surface without its Pd atom and 2 Cl. The vacancy was also searched without the limit on moves. Molecules' shapes and spins were searched with the learned potential OrbMol-v2. DFT relaxed the lowest one or few of each, and its own lowest is given. A lower form may exist.", "crystal": "The bulk crystal is PdCl₂ in the space group Pnnm, relaxed in r²SCAN+rVV10, with a 6×2×6 mesh of k-points."}, "known_errors": ["This sort missed our check against the temperatures at which chlorosilanes and TiCl₄ begin to etch fluoride powders, which tests only an order. Over 17 cases, the energy of an atom's whole removal from one flat face in r²SCAN+rVV10 put 28 of 38 like pairs (74%) in the measured order, where the mark was 75% and chance gives 50%. Those cases rest on seven slabs, and no other ligand or sort of surface was tested.", "A search with twice the effort and another seed led DFT to a form of one of the changed surfaces over 0.1 eV lower in 11 of 46 repeated cases (by up to 1.33 eV). Those repeats were made without any deeper search. On halides, slabs with 1.5 to 2.1 times the atoms changed 12 cases' energies by 0.076 eV on average (2.1% of their mean size), and by at most 0.22. VASP, on the same structures and where it found the same total moments, changed 26 cases' energies by 0.035 eV on average (1.3% of their mean size), and by at most 0.18. A finer k-mesh changed 24 cases' energies by 0.007 eV on average (0.2% of their mean size), and by at most 0.08.", "With two or more ligands on the atom, one search alone can miss a far lower form. ", "Molecules and crystals passed our check of the changes between like cases, against measured or tabulated enthalpies, which include the vibrations that these energies lack. r²SCAN+rVV10's mean errors, with their shares of the enthalpies' mean size, were 0.17 eV (5%) for 19 sublimations of halides, 0.10 eV (9%) for 13 gaseous dimers and adducts, 0.31 eV (33%) for 9 gas reactions that each exchange two to four F for Cl (half of it from InF₃ alone) and 0.33 eV (35%) for 4 reactions that form gaseous acetylacetonates. In the first two groups its values mostly lie above the enthalpies. On r²SCAN+rVV10's structures the four shares were 4, 8, 50 and 52% in HSE06-D3(BJ); 11, 10, 39 and 46% in rev-vdW-DF2; 43, 42, 41 and 53% in RPBE; 4, 5, 35 and 24% in ωB97M-V.", "Energies are electronic ones, extrapolated to no smearing, with no zero-point, thermal or entropy terms and no spin–orbit coupling. They hold for this slab and coverage, and the slab's size wasn't varied for this case.", "These are differences between minima. No barrier was calculated, nor any decomposition of the ligands, and each gas is the one written molecule, though some would condense or form larger ones."], "values": [{"quantity": "energy to take up the last ligand from its acid", "definition": "[the surface with 1 Me₂amd on its Pd atom and 1 Cl fewer] + H(Me₂amd) → [the surface with 2 Me₂amd on its Pd atom and 2 Cl fewer] + HCl", "eV": {"r²SCAN+rVV10": 0.16, "HSE06-D3(BJ)": 0.23, "rev-vdW-DF2": 0.14, "RPBE": 0.47}, "agreement": "The 3 methods with dispersion agree on the sign, and span 0.09 eV, or 56% of r²SCAN+rVV10's value. RPBE, without dispersion, has the same sign as r²SCAN+rVV10."}, {"quantity": "energy for the atom to leave with its ligands", "definition": "[the surface with 2 Me₂amd on its Pd atom and 2 Cl fewer] → [the surface without its Pd atom and 2 Cl] + Pd(Me₂amd)₂", "eV": {"r²SCAN+rVV10": 3.98, "HSE06-D3(BJ)": 4.12, "rev-vdW-DF2": 3.39, "RPBE": 1.01}, "agreement": "The 3 methods with dispersion agree on the sign, and span 0.73 eV, or 18% of r²SCAN+rVV10's value. RPBE, without dispersion, has the same sign as r²SCAN+rVV10."}, {"quantity": "energy for the atom to leave as its plain halide", "definition": "[the starting surface] → [the surface without its Pd atom and 2 Cl] + PdCl₂", "eV": {"r²SCAN+rVV10": 5.25, "HSE06-D3(BJ)": 5.58, "rev-vdW-DF2": 4.62, "RPBE": 2.37}, "agreement": "The 3 methods with dispersion agree on the sign, and span 0.96 eV, or 18% of r²SCAN+rVV10's value. RPBE, without dispersion, has the same sign as r²SCAN+rVV10."}, {"quantity": "energy of the whole removal from this site", "definition": "[the starting surface] + 2 H(Me₂amd) → [the surface without its Pd atom and 2 Cl] + Pd(Me₂amd)₂ + 2 HCl", "eV": {"r²SCAN+rVV10": 4.45, "HSE06-D3(BJ)": 4.81, "rev-vdW-DF2": 3.73, "RPBE": 2.0}, "agreement": "The 3 methods with dispersion agree on the sign, and span 1.08 eV, or 24% of r²SCAN+rVV10's value. RPBE, without dispersion, has the same sign as r²SCAN+rVV10."}, {"quantity": "energy of the vacancy's healing", "definition": "[the surface without its Pd atom and 2 Cl] → [the surface without its Pd atom and 2 Cl, with its other metal atoms free to change sites]", "eV": {"r²SCAN+rVV10": -1.26, "HSE06-D3(BJ)": -1.17, "rev-vdW-DF2": -1.23, "RPBE": -1.37}, "agreement": "The 3 methods with dispersion agree on the sign, and span 0.09 eV, or 7% of r²SCAN+rVV10's value. RPBE, without dispersion, has the same sign as r²SCAN+rVV10."}, {"quantity": "energy of the whole removal from the bulk crystal", "definition": "[one Pd atom's share of the bulk crystal] + 2 H(Me₂amd) → Pd(Me₂amd)₂ + 2 HCl", "eV": {"r²SCAN+rVV10": 2.15, "HSE06-D3(BJ)": 2.27, "rev-vdW-DF2": 1.8, "RPBE": 1.1}, "agreement": "The 3 methods with dispersion agree on the sign, and span 0.47 eV, or 22% of r²SCAN+rVV10's value. RPBE, without dispersion, has the same sign as r²SCAN+rVV10."}], "notes": ["For PdCl₂, a form whose total moment is 2 μB smaller lies only 0.21 eV higher in r²SCAN+rVV10. The other methods didn't calculate it.", "The energies of leaving and removal are to the vacancy at the atom's own site. Adding the energy of healing gives them once its neighbours have moved."], "states": {"about": "All of these are r²SCAN+rVV10's, unless a key names another method. An atom's number is its place in the cell, and a bonded neighbour is any atom within about 1.3 times the sum of the covalent radii. Atoms' moments are Hirshfeld's. A slab's gap and edges are those of the whole thin slab at its k-points, surface states and underside included, so they aren't the material's own. Those points omit Γ, so they can overstate even the slab's gap, and serve only to compare states. Where a molecule has no bound empty level, its LUMO is a state of its box. The dipole is the whole cell's, and is positive where its positive end is on top. Numbers differ from state to state. Positions are those of the reacting atom, its ligands and their bonded neighbours, or of the atoms around a vacancy, with the vacuum along +z.", "each": [{"state": "the starting surface", "formula": "Pd₂₄Cl₄₈", "bonded_neighbours_Å": {"Pd15": "Cl58 2.31, Cl59 2.31, Cl60 2.31, Cl69 2.31"}, "bonds_that_tie_it_to_the_surface_Å": {"Pd15": [2.31, 2.31, 2.31, 2.31]}, "bader_charges_e": {"Pd15": 0.69}, "gap_eV": {"r²SCAN+rVV10": 1.17, "HSE06-D3(BJ)": 2.55}, "band_edges_from_the_vacuum_eV": {"r²SCAN+rVV10": {"highest_filled": -6.67, "lowest_empty": -5.5}, "HSE06-D3(BJ)": {"highest_filled": -7.51, "lowest_empty": -4.96}}, "dipole_e_Å": 0.0, "positions_Å": "Pd15 13.48 4.01 14.07; Cl58 12.97 1.76 14.23; Cl59 11.26 4.66 14.22; Cl60 13.98 6.27 14.00; Cl69 15.70 3.36 14.00"}, {"state": "the surface with 1 Me₂amd on its Pd atom and 1 Cl fewer", "formula": "Pd₂₄C₄H₉N₂Cl₄₇", "other_starts_relaxed_by_dft_lie_higher_by_eV": [0.0, 0.06, 0.08], "bonded_neighbours_Å": {"Pd15": "N72 2.00, Cl57 2.31, Cl59 2.35, Cl58 2.41"}, "bonds_that_tie_it_to_the_surface_Å": {"Pd15": [2.31, 2.35, 2.41]}, "ligands'_bonds_to_metal_atoms_Å": ["Me₂amd: N72–Pd15 2.00, N76–Pd22 2.00"], "rise_from_its_starting_place_Å": 0.8, "bader_charges_e": {"Pd15": 0.71, "N72": -1.16, "N76": -1.16, "sum over the ligands": -0.13}, "gap_eV": {"r²SCAN+rVV10": 0.51, "HSE06-D3(BJ)": 1.68}, "dipole_e_Å": 0.63}, {"state": "the surface with 2 Me₂amd on its Pd atom and 2 Cl fewer", "formula": "Pd₂₄C₈H₁₈N₄Cl₄₆", "other_starts_relaxed_by_dft_lie_higher_by_eV": [0.27, 0.27, 0.42, 0.53], "bonded_neighbours_Å": {"Pd15": "N86 2.01, N71 2.05, Cl58 2.32, Cl59 2.34"}, "bonds_that_tie_it_to_the_surface_Å": {"Pd15": [2.32, 2.34]}, "ligands'_bonds_to_metal_atoms_Å": ["Me₂amd: N71–Pd15 2.05, N75–Pd17 1.99", "Me₂amd: N86–Pd15 2.01, N90–Pd22 2.06"], "rise_from_its_starting_place_Å": 1.67, "bader_charges_e": {"Pd15": 0.75, "N71": -1.12, "N75": -1.18, "N86": -1.17, "N90": -1.06, "sum over the ligands": -0.38}, "gap_eV": {"r²SCAN+rVV10": 0.44, "HSE06-D3(BJ)": 1.54}, "band_edges_from_the_vacuum_eV": {"r²SCAN+rVV10": {"highest_filled": -4.87, "lowest_empty": -4.43}, "HSE06-D3(BJ)": {"highest_filled": -5.49, "lowest_empty": -3.95}}, "dipole_e_Å": 0.94, "positions_Å": "Pd15 14.28 4.42 15.74; Pd17 11.88 6.91 14.50; Pd22 15.21 1.17 14.39; Cl58 15.83 3.41 14.34; Cl59 14.07 6.29 14.34; N71 12.77 5.20 16.89; C72 12.92 5.12 18.33; C73 11.62 4.73 16.35; C74 10.72 3.82 17.13; N75 11.29 5.13 15.14; C76 10.35 4.40 14.31; H77 13.89 5.52 18.60; H78 12.16 5.74 18.82; H79 12.83 4.10 18.74; H80 10.38 4.34 18.03; H81 9.84 3.52 16.57; H82 11.26 2.93 17.46; H83 9.33 4.79 14.40; H84 10.67 4.51 13.28; H85 10.36 3.34 14.54; N86 14.35 2.80 16.93; C87 15.15 2.81 18.15; C88 13.76 1.71 16.49; C89 13.46 0.55 17.40; N90 13.38 1.70 15.18; C91 12.28 0.84 14.82; H92 15.58 3.80 18.27; H93 15.97 2.10 18.06; H94 14.57 2.58 19.04; H95 13.79 -0.38 16.93; H96 12.37 0.47 17.52; H97 13.92 0.64 18.38; H98 12.41 -0.23 15.04; H99 11.37 1.17 15.34; H100 12.09 0.95 13.75"}, {"state": "H(Me₂amd)", "formula": "C₄H₁₀N₂", "other_starts_relaxed_by_dft_lie_higher_by_eV": [0.05], "bonded_neighbours_Å": {"H1": "N2 1.00"}, "bader_charges_e": {"H1": 0.39, "N6": -1.24}}, {"state": "HCl", "formula": "HCl", "bonded_neighbours_Å": {"H1": "Cl2 1.28"}, "bader_charges_e": {"H1": 0.29, "Cl2": -0.29}}, {"state": "the surface without its Pd atom and 2 Cl", "formula": "Pd₂₃Cl₄₆", "other_starts_relaxed_by_dft_lie_higher_by_eV": [0.06, 0.14, 0.23, 0.41], "bonded_neighbours_Å": {"Cl57": "Pd16 2.24", "Cl66": "Pd21 2.24", "Pd16": "Cl57 2.24, Cl60 2.31, Cl59 2.38, Cl41 2.42", "Pd21": "Cl66 2.24, Cl65 2.31, Cl62 2.38, Cl40 2.42"}, "gap_eV": {"r²SCAN+rVV10": 0.56, "HSE06-D3(BJ)": 1.68}, "dipole_e_Å": -0.51, "positions_Å": "Pd16 12.09 7.14 13.87; Pd21 15.55 1.28 13.87; Cl57 14.22 6.67 14.40; Cl66 16.16 3.37 14.40"}, {"state": "Pd(Me₂amd)₂", "formula": "PdC₈H₁₈N₄", "other_starts_relaxed_by_dft_lie_higher_by_eV": [0.0], "bonded_neighbours_Å": {"Pd1": "N17 2.05, N21 2.05, N6 2.05, N2 2.05, C4 2.46, C19 2.46"}, "bader_charges_e": {"Pd1": 0.72, "N2": -1.2, "N6": -1.2, "N17": -1.2, "N21": -1.2}, "homo_lumo_gap_eV": {"r²SCAN+rVV10": 2.87, "HSE06-D3(BJ)": 4.22}, "positions_Å": "Pd1 9.53 9.10 10.59; N2 10.71 10.49 9.66; C3 12.07 10.90 9.83; C4 10.20 10.15 8.47; C5 10.86 10.40 7.16; N6 9.06 9.50 8.64; C7 8.44 8.73 7.58; H8 12.21 11.24 10.85; H9 12.33 11.74 9.17; H10 12.79 10.09 9.64; H11 10.13 10.49 6.36; H12 11.53 9.57 6.90; H13 11.47 11.31 7.19; H14 8.26 9.34 6.69; H15 9.04 7.86 7.28; H16 7.48 8.37 7.93; N17 8.36 7.70 11.52; C18 6.99 7.27 11.35; C19 8.86 8.04 12.71; C20 8.20 7.78 14.02; N21 10.00 8.70 12.54; C22 10.61 9.47 13.59; H23 6.86 6.92 10.32; H24 6.74 6.44 12.01; H25 6.27 8.08 11.52; H26 7.56 8.62 14.30; H27 8.94 7.66 14.81; H28 7.58 6.89 13.99; H29 10.75 8.88 14.50; H30 11.59 9.80 13.26; H31 10.03 10.37 13.85"}, {"state": "PdCl₂", "formula": "PdCl₂", "other_starts_relaxed_by_dft_lie_higher_by_eV": [0.21], "bonded_neighbours_Å": {"Pd1": "Cl2 2.18, Cl3 2.18"}, "bader_charges_e": {"Pd1": 0.68, "Cl3": -0.34}, "moments_muB": {"molecule": 2.0, "Pd1": 1.11, "Cl2": 0.44, "Cl3": 0.44}}, {"state": "the surface without its Pd atom and 2 Cl, with its other metal atoms free to change sites", "formula": "Pd₂₃Cl₄₆", "other_starts_relaxed_by_dft_lie_higher_by_eV": [0.2], "bonded_neighbours_Å": {"Pd7": "Cl54 2.34, Cl42 2.34, Cl66 2.35, Cl57 2.35", "Cl66": "Pd21 2.31, Pd7 2.35", "Cl57": "Pd16 2.31, Pd7 2.35", "Pd21": "Cl66 2.31, Cl40 2.32, Cl62 2.32, Cl65 2.35", "Pd16": "Cl57 2.31, Cl41 2.32, Cl59 2.32, Cl60 2.35"}, "gap_eV": {"r²SCAN+rVV10": 1.15, "HSE06-D3(BJ)": 2.52}, "dipole_e_Å": -0.06}]}, "run_times": ["r²SCAN+rVV10 relaxation in our DFT code, with the learned potential PET-MAD choosing the steps, 17 runs (69 to 100 atoms): 73 to 512 s each on 16 vCPUs (AMD EPYC, Intel Xeon, Intel Xeon 6975P-C).", "r²SCAN+rVV10 single point in our DFT code, with a search for lower electronic states, 17 runs (69 to 100 atoms): 281 to 1,487 s each on 16 vCPUs (AMD EPYC, AMD EPYC 9755, Intel Xeon 6975P-C).", "search for low forms with the learned potential PET-MAD and D3(BJ), 7 runs (69 to 100 atoms): 975 to 2,567 s each on 16 vCPUs (AMD EPYC, Intel Xeon).", "search for low forms with the learned potential PET-MAD and D3(BJ) (72 atoms): 935 s on 32 vCPUs (AMD EPYC).", "rev-vdW-DF2 single point in our DFT code, with a search for lower electronic states, 5 runs (69 to 100 atoms): 170 to 531 s each on 16 vCPUs (AMD EPYC, AMD EPYC 9755, Intel Xeon).", "RPBE single point in our DFT code, with a search for lower electronic states, 5 runs (69 to 100 atoms): 154 to 363 s each on 16 vCPUs (AMD EPYC, Intel Xeon 6975P-C).", "HSE06-D3(BJ) single point in our DFT code, with a search for lower electronic states, 2 runs (69 to 72 atoms): 30 to 31 s each on one H200.", "HSE06-D3(BJ) single point in our DFT code, with a search for lower electronic states, 3 runs (69 to 100 atoms): 40 to 82 s each on one H100.", "search for a molecule's low forms with the learned potential OrbMol-v2, 4 runs (2 to 31 atoms): 9 to 372 s each on 8 vCPUs (AMD EPYC, Intel Xeon).", "r²SCAN+rVV10 relaxation of a molecule in our DFT code, with the learned potential OrbMol-v2 choosing the steps, 7 runs (2 to 31 atoms): 13 to 198 s each on 16 vCPUs (AMD EPYC, Intel Xeon).", "r²SCAN+rVV10 single point of a molecule in our DFT code, with a search for lower electronic states, 5 runs (2 to 16 atoms): 37 to 174 s each on 8 vCPUs (AMD EPYC).", "rev-vdW-DF2 single point of a molecule in our DFT code, with a search for lower electronic states, 3 runs (2 to 16 atoms): 21 to 48 s each on 8 vCPUs (AMD EPYC).", "RPBE single point of a molecule in our DFT code, with a search for lower electronic states, 3 runs (2 to 16 atoms): 9 to 41 s each on 8 vCPUs (AMD EPYC).", "HSE06-D3(BJ) single point of a molecule in our DFT code, with a search for lower electronic states (16 atoms): 27 s on 16 vCPUs (AMD EPYC).", "ωB97M-V single point of a molecule in our DFT code, with a search for lower electronic states (16 atoms): 129 s on 16 vCPUs (AMD EPYC).", "HSE06-D3(BJ) single point of a molecule in our DFT code, with a search for lower electronic states (2 atoms): 17 s on 8 vCPUs (AMD EPYC).", "ωB97M-V single point of a molecule in our DFT code, with a search for lower electronic states (2 atoms): 60 s on 8 vCPUs (AMD EPYC).", "r²SCAN+rVV10 single point of a molecule in our DFT code, with a search for lower electronic states, 2 runs (31 atoms): 60 to 115 s each on 16 vCPUs (AMD EPYC, Intel Xeon 6975P-C).", "rev-vdW-DF2 single point of a molecule in our DFT code, with a search for lower electronic states (31 atoms): 68 s on 16 vCPUs (Intel Xeon 6975P-C).", "RPBE single point of a molecule in our DFT code, with a search for lower electronic states (31 atoms): 30 s on 16 vCPUs (Intel Xeon 6975P-C).", "HSE06-D3(BJ) single point of a molecule in our DFT code, with a search for lower electronic states (31 atoms): 19 s on one H100.", "ωB97M-V single point of a molecule in our DFT code, with a search for lower electronic states (31 atoms): 34 s on one H100.", "HSE06-D3(BJ) single point of a molecule in our DFT code, with a search for lower electronic states (3 atoms): 18 s on one H200.", "ωB97M-V single point of a molecule in our DFT code, with a search for lower electronic states (3 atoms): 37 s on one H200.", "r²SCAN+rVV10 single point of the bulk crystal in our DFT code, with a search for lower electronic states (6 atoms): 10 s on 16 vCPUs (AMD EPYC).", "rev-vdW-DF2 single point of the bulk crystal in our DFT code, with a search for lower electronic states (6 atoms): 7 s on 16 vCPUs (AMD EPYC).", "RPBE single point of the bulk crystal in our DFT code, with a search for lower electronic states (6 atoms): 5 s on 16 vCPUs (AMD EPYC).", "HSE06-D3(BJ) single point of the bulk crystal in our DFT code, with a search for lower electronic states (6 atoms): 12 s on one H200."]}